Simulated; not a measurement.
{"formula": "CeFe9Si4", "space_group": "I4/mcm", "property": "orbital make-up of the electronic states", "method": {"name": "r²SCAN, with Löwdin's projections of the states", "program": "our DFT code", "known_error": "In our tests on 61 crystals, our DFT code and VASP agreed within 0.05 eV on a centre and 1 point on a share nine times in ten, but another choice of orbitals often changes a share by 10 to 60% of itself, and typically moves a centre by 0.1 eV, or by 0.3 for an early metal's d and 0.7 for a metal's p."}, "notes": ["Our DFT code projects the states on free atoms' orbitals, made orthogonal by Löwdin's method, and our own script averages over energy, so counts and shares are approximate.", "A shell's centre is the mean energy of the middle 80% of its filled states, over all its element's atoms, and its marks are the means around their 10% and 90% points. Its count includes its share of the bonds, so a formally empty shell has one too.", "Energies are from the Fermi level, and states are counted down to −12 eV, or −17 for Ce 5d and Si 3p. A shell may have gaps between its marks, so its centre is a mean and needn't be a level. Weight in a distant band can pull a mark far out, and the centre too.", "Densities of states are of both spins, and are converged to about 5%, except beside narrow peaks and in dips. Those at the Fermi level are averaged over about 0.1 eV, so beside a steep edge they take in its tail.", "The rest of the states lies in shells that aren't named, such as most elements' outer s, or in no orbital, as between the atoms. Most metals' empty p shells aren't projected on, so their neighbours' counts and shares take in part of that weight.", "The d shell of Ce is wide enough to take in part of the neighbours' states, so its weight in the filled states and at the Fermi level can be too high.", "These states are calculated without spin–orbit coupling, which would split Ce 4f.", "The remaining notes are on the crystal's structure and ground state.", "r²SCAN leaves the 4f electron of trivalent Ce at the Fermi level, which can make an insulator a metal. A partly filled 4f shell has several states in r²SCAN, and a calculation can end in one that is up to 0.1 eV per atom above the lowest. r²SCAN puts the magnetic metals Cr, Fe and Co too low in energy beside many of their compounds, so one that has been made can seem unstable, most of all where that element is among its competing phases.", "r²SCAN can give a metal moments that are too large, or that the real one lacks, and can choose the wrong order."], "values": {"filled_shells": {"Ce 5d": {"electrons_per_atom": 2.5, "centre_eV": -2.58, "lower_mark_eV": -7.2, "upper_mark_eV": -0.4}, "Ce 4f": {"electrons_per_atom": 1.1, "centre_eV": -0.45, "lower_mark_eV": -2.2, "upper_mark_eV": -0.1}, "Fe 3d": {"electrons_per_atom": 6.8, "centre_eV": -2.66, "lower_mark_eV": -4.8, "upper_mark_eV": -0.8}, "Si 3p": {"electrons_per_atom": 3.2, "centre_eV": -4.08, "lower_mark_eV": -6.9, "upper_mark_eV": -1.1}}, "states_at_the_fermi_level_per_eV_per_atom": 0.76, "mean_states_per_eV_per_atom_in_ranges_from_the_fermi_level": {"−1.5 to 0 eV": 0.92, "−0.3 to 0 eV": 0.8, "0 to 0.3 eV": 0.79, "0 to 1.5 eV": 1.15}, "shares_at_the_fermi_level_percent": {"Fe 3d": 51, "Ce 4f": 21, "Si 3p": 14, "Ce 5d": 6, "the rest": 8}, "states_at_the_fermi_level_per_eV_per_atom_of_its_element": {"Ce 5d": 0.62, "Ce 4f": 2.26, "Fe 3d": 0.6, "Si 3p": 0.38}}, "structure": {"cell": {"a": 8.008, "c": 11.554}, "sites": [["Ce", "4a", 0, 0, 0.25], ["Fe", "4d", 0, 0.5, 0], ["Fe", "16k", 0.0634, 0.2011, 0], ["Fe", "16l", 0.1152, 0.6152, 0.3216], ["Si", "16l", 0.1788, 0.6788, 0.1203]], "relaxed_in": "r²SCAN", "starting_structure": "a calculated one from the Materials Project"}, "ground_state": {"method": "r²SCAN", "program": "our DFT code", "energy_above_hull_meV_per_atom": 19, "magnetic_order": "ferrimagnetic"}, "notes_on_the_results": {"notes": ["Within 1.5 eV of the Fermi level the density of states, per eV and atom and averaged over about 0.1 eV, is highest (1.84) at +1.25 eV. Within 1.5 eV of the Fermi level it is lowest (0.75) at −0.70 eV."]}, "run_times": {"this_property": ["Our DFT code, r²SCAN single point with density of states (28 atoms, 6×6×6 k-mesh, 12×12×12 k-mesh for the density of states, spin-polarised): 3.6 min on 16 vCPUs (AMD EPYC)."]}}